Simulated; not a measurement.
{"formula": "BaSrIn", "space_group": "Pnma", "property": "Bader charges", "method": {"name": "r²SCAN, with Bader's analysis of the density", "program": "our DFT code", "known_error": "In our tests on over 100 crystals, our DFT code's and VASP's mean charges of an element differed by 0.01 e in the median, and by about 0.3 e at most, in perchlorates, where our DFT code's match a calculation with all the electrons."}, "notes": ["A Bader charge is not an oxidation state: in a salt it's usually smaller, and in an alloy it also counts how the atoms share the space.", "Our own script averages the atoms' charges, and gives any maximum of the density on a bond between two like atoms of a non-metal or metalloid to those atoms.", "Electrons between the atoms, as in an electride, count as an atom's unless the density has a maximum there."], "values": {"mean_charges_e": {"Ba": 0.97, "Sr": 1.17, "In": -2.14}, "mean_basin_volumes_Å3": {"Ba": 35.1, "Sr": 27.2, "In": 63.9}}, "structure": {"cell": {"a": 7.882, "b": 5.851, "c": 10.942}, "sites": [["Ba", "4c", 0.1715, 0.25, 0.0716], ["Sr", "4c", 0.0279, 0.25, 0.6898], ["In", "4c", 0.2164, 0.25, 0.3913]], "relaxed_in": "r²SCAN", "starting_structure": "a calculated one from the Alexandria database"}, "ground_state": {"method": "r²SCAN", "program": "our DFT code", "energy_above_hull_meV_per_atom": 21, "magnetic_order": "none"}, "run_times": {"this_property": ["Our DFT code, r²SCAN single point with Bader charges (12 atoms, 180 k-points): 15 s on 16 vCPUs (AMD EPYC)."]}}